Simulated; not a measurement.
{"formula": "TiV(PO4)2", "space_group": "P1", "property": "effective masses", "method": {"name": "r²SCAN+U without spin–orbit coupling or phonons, as the bare bands' conductivity masses, averaged over each edge's carriers at 300 K", "program": "The DFT code and BoltzTraP2 26.3.1"}, "notes": ["A carrier's mass is the harmonic mean over directions.", "The distance to the next band is the least at one k-point, among the states within 0.1 eV of the edge.", "A density-of-states mass is that of one band with both spins which would hold as many carriers.", "The moments are held in their order, which a real crystal may have lost at 300 K. Another order, even of nearly the same energy, can halve or double a heavy mass.", "Values are capped at 50 mₑ. A heavier mass is only rough, and the interpolation's noise can make it far too light.", "These masses can depend strongly on the U, and with the same U two codes differed by a quarter in one of our tests. Real carriers in such a crystal may hop as small polarons, which are left out.", "Coordinates of k are in the reciprocal axes of the conventional cell.", "The remaining notes are on the crystal's structure and ground state.", "In our tests on oxides, the gap in r²SCAN with a U missed measured ones by 0.5 eV on average, and was about as often too wide as too narrow.", "r²SCAN+U can choose the wrong magnetic order, or give one to a crystal that really has none.", "With a U, an order of the d orbitals can distort a crystal far more than it really does."], "caution": "Some of these results are doubtful; see the notes after them.", "values": {"electron_mass_mₑ": 33, "electron_masses_by_direction_mₑ": {"at 6° from [110]": 21, "at 4° from [1−10]": 33, "at 5° from the normal to the ab plane": "over 50"}, "electron_density_of_states_mass_mₑ": 11, "effective_density_of_conduction_states_at_300_K_per_cm3": 8.9e+20, "conduction_bottom_at": "near k = (−0.09, 0.17, 0.46)", "distance_to_the_next_conduction_band_of_its_spin_eV": 0.01, "distance_to_the_conduction_bottom_of_the_other_spin_eV": 0.13, "hole_mass_mₑ": "over 50", "hole_masses_by_direction_mₑ": {"at 4° from [111]": "over 50", "at 23° from the normal to the ab plane": "over 50", "at 6° from [1−10]": "over 50"}, "hole_density_of_states_mass_mₑ": 13, "effective_density_of_valence_states_at_300_K_per_cm3": 1.2e+21, "valence_top_at": "zone-boundary point k = (0.5, 0.5, 0.5)", "distance_to_the_next_valence_band_of_its_spin_eV": 0.61, "distance_to_the_valence_top_of_the_other_spin_eV": 0.21}, "structure": {"cell": {"a": 8.48, "b": 8.491, "c": 8.504, "alpha": 60.74, "beta": 60.89, "gamma": 60.86}, "sites": [["Ti", "1a", 0, 0, 0], ["Ti", "1a", 0.2125, 0.2138, 0.2124], ["Ti", "1a", 0.7085, 0.7093, 0.7087], ["V", "1a", 0.3535, 0.3537, 0.3524], ["V", "1a", 0.4955, 0.4934, 0.4932], ["V", "1a", 0.8545, 0.8544, 0.8542], ["P", "1a", 0.1049, 0.8109, 0.4009], ["P", "1a", 0.3084, 0.6076, 0.8925], ["P", "1a", 0.4011, 0.1051, 0.8105], ["P", "1a", 0.6066, 0.8928, 0.3087], ["P", "1a", 0.8102, 0.401, 0.1034], ["P", "1a", 0.8927, 0.3095, 0.6066], ["O", "1a", 0.0343, 0.8645, 0.2394], ["O", "1a", 0.0871, 0.303, 0.4482], ["O", "1a", 0.1121, 0.7696, 0.9168], ["O", "1a", 0.1683, 0.9654, 0.3676], ["O", "1a", 0.2397, 0.0351, 0.8624], ["O", "1a", 0.2632, 0.616, 0.4068], ["O", "1a", 0.3018, 0.4489, 0.0876], ["O", "1a", 0.3422, 0.5482, 0.7364], ["O", "1a", 0.3682, 0.1678, 0.9648], ["O", "1a", 0.4081, 0.2636, 0.6151], ["O", "1a", 0.4481, 0.0874, 0.3021], ["O", "1a", 0.4682, 0.6795, 0.8425], ["O", "1a", 0.5463, 0.7358, 0.3423], ["O", "1a", 0.5967, 0.9427, 0.7886], ["O", "1a", 0.6155, 0.4066, 0.2601], ["O", "1a", 0.6788, 0.8417, 0.468], ["O", "1a", 0.7369, 0.3446, 0.5434], ["O", "1a", 0.7686, 0.9157, 0.1131], ["O", "1a", 0.7901, 0.5967, 0.9405], ["O", "1a", 0.8416, 0.4689, 0.6782], ["O", "1a", 0.8644, 0.2401, 0.0321], ["O", "1a", 0.9142, 0.1137, 0.7687], ["O", "1a", 0.9422, 0.7898, 0.5958], ["O", "1a", 0.9648, 0.368, 0.1669]], "relaxed_in": "r²SCAN+U (U = 1.4 eV on Ti and 1 eV on V)", "starting_structure": "a calculated one from the Materials Project"}, "ground_state": {"method": "r²SCAN+U", "program": "dft", "energy_above_hull_meV_per_atom": 10, "magnetic_order": "ferrimagnetic", "kind_of_order_is_decided_in_this_method": false}, "notes_on_the_results": {"notes": ["Electrons, whose edge lies at a point near k = (−0.09, 0.17, 0.46): 20.6 mₑ at 6° from [110], 33.2 at 4° from [1−10] and 75 at 5° from the normal to the ab plane, with a harmonic mean of 32.6. Their density-of-states mass, that of one band with both spins which would hold as many carriers as all their valleys do, is 10.8 mₑ. At the edge's own wavevector, the next band of its spin lies 0.10 eV higher. Among the states within 0.1 eV of the edge, that vertical distance falls to about 0.01 eV. The other spin's edge lies about 0.13 eV higher.", "Holes, whose edge lies at the zone-boundary point k = (0.5, 0.5, 0.5): 62 mₑ at 4° from [111], 210 at 23° from the normal to the ab plane and 240 at 6° from [1−10], with a harmonic mean of 120. Their density-of-states mass, that of one band with both spins which would hold as many carriers as all their valleys do, is 12.8 mₑ. At the edge's own wavevector, the next band of its spin lies 0.66 eV lower. Among the states within 0.1 eV of the edge, that vertical distance falls to about 0.61 eV. The other spin's edge lies about 0.21 eV lower.", "HSE06 puts the conduction bottom at zone-boundary point k = (0.5, 0.5, 0.5), so the electrons' masses may differ from these.", "The gap of these bands, 0.78 eV, is well under HSE06's, 1.66, but HSE06 can overstate the gaps of such compounds, so either may be the nearer.", "The remaining notes are on the crystal's structure and ground state.", "The crystal's structure is within 0.1 Å of space group R3.", "The crystal's relaxation began in space group R3 with 36 atoms in the primitive cell, and didn't keep that symmetry.", "The magnetic order is undecided, since the lowest states are too close to rank with confidence."], "on_the_method": {"known_error": "We have no test on magnets or on bands as narrow as its electrons' and holes', whose masses depend strongly on the functional and the U, and whose real carriers often hop as small polarons."}}, "run_times": {"this_property": ["r²SCAN+U single point with band energies, 5 runs (36 atoms, 108 k-points, spin-polarised): from 87 s (bands at 1 k-point) to 6.5 min (bands at 320 k-points) on 16 vCPUs (AMD EPYC), summing to 20 min.", "BoltzTraP2, band interpolation and Boltzmann transport (36 atoms, 17 bands, 160 irreducible k-points): 5 s on 4 vCPUs (Intel Xeon).", "Together these used 5.2 vCPU-hours."]}}